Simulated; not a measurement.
{"formula": "Li6PbI8", "space_group": "Fm-3m", "property": "effective masses", "method": {"name": "r²SCAN+rVV10 without spin–orbit coupling or phonons, as the bare bands' conductivity masses, averaged over each edge's carriers at 300 K", "program": "The DFT code and BoltzTraP2 26.3.1", "known_error": "Without spin–orbit coupling, masses in compounds of Tl, Pb, Bi, Po or At can be far off, and in our tests on two lead chalcogenides were about four times the measured ones or more."}, "notes": ["The distance to the next band is the least at one k-point, among the states within 0.1 eV of the edge.", "Spin–orbit coupling on its heavy atoms can change the masses markedly.", "The remaining notes are on the crystal's structure and ground state.", "Without spin–orbit coupling, the gap in r²SCAN+rVV10 of a halide of Tl or Pb is typically about 10% too narrow.", "With spin–orbit coupling a gap in r²SCAN+rVV10 is usually too narrow, so it needn't be nearer the real one than the gap without."], "caution": "Some of these results are doubtful; see the notes after them.", "values": {"electron_mass_mₑ": 0.44, "electron_density_of_states_mass_mₑ": 1.2, "effective_density_of_conduction_states_at_300_K_per_cm3": 3.1e+19, "conduction_bottom_at": "L", "distance_to_the_next_conduction_band_eV": 0.81, "hole_mass_mₑ": 1.3, "hole_density_of_states_mass_mₑ": 4.8, "effective_density_of_valence_states_at_300_K_per_cm3": 2.6e+20, "valence_top_at": "W", "distance_to_the_next_valence_band_eV": 0.56}, "structure": {"cell": {"a": 12.132}, "sites": [["Li", "24d", 0, 0.25, 0.25], ["Pb", "4a", 0, 0, 0], ["I", "8c", 0.25, 0.25, 0.25], ["I", "24e", 0.2608, 0, 0]], "relaxed_in": "r²SCAN+rVV10", "starting_structure": "a calculated one from the Alexandria database"}, "ground_state": {"method": "r²SCAN+rVV10", "program": "dft", "energy_above_hull_meV_per_atom": 15, "magnetic_order": "none"}, "notes_on_the_results": {"notes": ["With spin–orbit coupling the conduction bottom is at Γ, so the electrons' masses may differ from these."]}, "run_times": {"this_property": ["r²SCAN+rVV10 single point with band energies (15 atoms, 3×3×3 k-mesh, bands at 10 k-points): 14 s on 4 vCPUs (Intel Xeon).", "r²SCAN+rVV10 single point with band energies, 5 runs (15 atoms, 3×3×3 k-mesh): from 16 s (bands at 39 k-points) to 58 s (bands at 320 k-points) on 16 vCPUs (Intel Xeon), summing to 2.5 min.", "BoltzTraP2, band interpolation and Boltzmann transport (15 atoms, 4 bands, 265 irreducible k-points): 4 s on 4 vCPUs (AMD EPYC).", "Together these used 40 vCPU-minutes."]}}